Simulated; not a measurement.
{"formula": "InSn4Se5", "space_group": "Immm", "property": "orbital make-up of the electronic states", "method": {"name": "r²SCAN+rVV10, with Löwdin's projections of the states", "program": "our DFT code", "known_error": "In our tests on 61 crystals, our DFT code and VASP agreed within 0.05 eV on a centre and 1 point on a share nine times in ten, but another choice of orbitals often changes a share by 10 to 60% of itself, and typically moves a centre by 0.1 eV, or by 0.3 for an early metal's d and 0.7 for a metal's p."}, "notes": ["Our DFT code projects the states on free atoms' orbitals, made orthogonal by Löwdin's method, and our own script averages over energy, so counts and shares are approximate.", "A shell's centre is the mean energy of the middle 80% of its filled states, over all its element's atoms, and its marks are the means around their 10% and 90% points. Its count includes its share of the bonds, so a formally empty shell has one too.", "Energies are from the Fermi level, and states are counted down to −17 eV. A shell may have gaps between its marks, so its centre is a mean and needn't be a level. Weight in a distant band can pull a mark far out, and the centre too.", "Densities of states are of both spins, and are converged to about 5%, except beside narrow peaks and in dips. Those at the Fermi level are averaged over about 0.1 eV, so beside a steep edge they take in its tail.", "The rest of the states lies in shells that aren't named, such as most elements' outer s, or in no orbital, as between the atoms.", "These states are calculated without spin–orbit coupling, which would split In 5p, Se 4p and Sn 5p."], "structure": {"cell": {"a": 4.237, "b": 5.945, "c": 20.992}, "sites": [["In", "2a", 0, 0, 0], ["Sn", "4i", 0, 0, 0.1985], ["Sn", "4i", 0, 0, 0.3999], ["Se", "2d", 0.5, 0, 0.5], ["Se", "4j", 0.5, 0, 0.0983], ["Se", "4j", 0.5, 0, 0.2988]], "relaxed_in": "r²SCAN+rVV10", "starting_structure": "a calculated one from the Alexandria database"}, "values": {"filled_shells": {"In 5s": {"electrons_per_atom": 1.5, "centre_eV": -4.36, "lower_mark_eV": -8.1, "upper_mark_eV": -0.3}, "In 5p": {"electrons_per_atom": 1.4, "centre_eV": null, "lower_mark_eV": null, "upper_mark_eV": -1.5}, "Sn 5s": {"electrons_per_atom": 1.9, "centre_eV": -6.24, "lower_mark_eV": -9.1, "upper_mark_eV": -1.1}, "Sn 5p": {"electrons_per_atom": 1.8, "centre_eV": null, "lower_mark_eV": null, "upper_mark_eV": -1.3}, "Se 4p": {"electrons_per_atom": 4.5, "centre_eV": -3.53, "lower_mark_eV": -6.8, "upper_mark_eV": -1.3}}, "states_at_the_fermi_level_per_eV_per_atom": 0.17, "mean_states_per_eV_per_atom_in_ranges_from_the_fermi_level": {"−1.5 to 0 eV": 0.36, "−0.3 to 0 eV": 0.23, "0 to 0.3 eV": 0.2, "0 to 1.5 eV": 0.26}, "shares_at_the_fermi_level_percent": {"Se 4p": 35, "In 5s": 25, "Sn 5p": 20, "Sn 5s": 7, "In 5p": 6, "the rest": 7}, "states_at_the_fermi_level_per_eV_per_atom_of_its_element": {"In 5s": 0.43, "In 5p": 0.096, "Sn 5s": 0.032, "Sn 5p": 0.088, "Se 4p": 0.12}}, "ground_state": {"method": "r²SCAN+rVV10", "program": "our DFT code", "energy_above_hull_meV_per_atom": 64, "magnetic_order": "none"}, "notes_on_the_results": {"notes": ["Part of In 5p lies far down, among the s bands, which pull its lower mark down to −13.9 eV, and can pull its centre too, which comes out at −5.89 eV, so neither is given as a value.", "Part of Sn 5p lies far down, among the s bands, which pull its lower mark down to −12.9 eV, and can pull its centre too, which comes out at −4.60 eV, so neither is given as a value.", "Within 1.5 eV of the Fermi level the density of states, per eV and atom and averaged over about 0.1 eV, is highest (0.63) at the upper end of that range. Within 1.5 eV of the Fermi level it is lowest (0.051) at +0.60 eV."]}, "run_times": {"this_property": ["Our DFT code, r²SCAN+rVV10 single point with density of states (10 atoms, 9×9×9 k-mesh, 16×16×16 k-mesh for the density of states): 77 s on 16 vCPUs (AMD EPYC)."]}}